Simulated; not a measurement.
{"formula": "SrMnF4", "space_group": "I4_1/a", "property": "altermagnetism and spin splitting", "method": {"name": "r²SCAN+U (U = 1.7 eV on Mn)", "program": "dft", "known_error": "Its classing of a given order agreed with a second analysis for all 137 antiferromagnets in our tests, so it is as sure as the calculated order and structure."}, "notes": ["In the calculated order, spins are opposed in all of the Mn–Mn pairs at 3.99 Å and in none at 5.55 Å. The real crystal's pattern can be another.", "The remaining notes are on the crystal's structure and ground state.", "In our tests on five chlorides and bromides, the gap in r²SCAN with a U was up to 1.5 eV too narrow. We have tested no fluoride, whose gap may be several eV too narrow.", "r²SCAN+U can choose the wrong magnetic order, or give one to a crystal that really has none."], "values": {"is_altermagnet": false, "largest_spin_moment_within_a_sphere_μB": 4.17}, "structure": {"origin_choice": 2, "cell": {"a": 5.546, "c": 11.447}, "sites": [["Sr", "4a", 0, 0.25, 0.125], ["Mn", "4b", 0, 0.25, 0.625], ["F", "16f", 0.1912, 0.004, 0.7203]], "relaxed_in": "r²SCAN+U (U = 1.7 eV on Mn)", "starting_structure": "a calculated one from the Alexandria database"}, "ground_state": {"method": "r²SCAN+U", "program": "dft", "energy_above_hull_meV_per_atom": 30, "magnetic_order": "antiferromagnetic"}, "notes_on_the_results": {"notes": ["It isn't an altermagnet, since an inversion takes one spin's atoms to the other's, which makes the two spins' bands the same at every k-point. None of the orders that were searched is one."]}}